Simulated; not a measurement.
{"formula": "RbLaSnS4", "space_group": "P2_1/m", "property": "electric field gradients and quadrupole couplings", "method": {"name": "r²SCAN+rVV10", "program": "dft", "known_error": "In our tests on 74 crystals, 83 quadrupole couplings of various elements lay typically 10% from the measured ones, and within 25% four times in five, though small ones can be far off."}, "notes": ["The gradients are for atoms at rest. Vzz is the tensor's principal value of largest size. A coupling is the size of eQVzz/h, for the isotope's tabulated quadrupole moment Q (Stone, IAEA, INDC(NDS)-0833, 2021). A site's number counts its element's sites in the structure's order.", "Spin–orbit coupling is left out, which can move the gradients at and beside Sn. In our tests it moved some heavy elements' by next to nothing, and Bi's in Bi₂Se₃ by over half.", "The remaining notes are on the crystal's structure and ground state.", "The gap in r²SCAN+rVV10 is typically 20 to 30% too narrow, by our tests."], "caution": "Some of these results are doubtful; see the notes after them.", "structure": {"cell": {"a": 6.898, "b": 6.849, "c": 9.022, "beta": 107.89}, "sites": [["Rb", "2e", 0.2413, 0.25, 0.4402], ["La", "2e", 0.2705, 0.25, 0.9446], ["Sn", "2e", 0.7255, 0.25, 0.8203], ["S", "2e", 0.9292, 0.25, 0.6535], ["S", "2e", 0.9393, 0.25, 0.0843], ["S", "4f", 0.488, 0.5134, 0.7861]], "relaxed_in": "r²SCAN+rVV10", "starting_structure": "a calculated one from the Alexandria database"}, "values": {"sites": {"Rb": {"Vzz_1e21_V_per_m2": 1.83, "asymmetry": 0.5, "isotope": "87Rb", "quadrupole_coupling_size_MHz": 5.9, "highest_NQR_line_MHz": 3.07}, "La": {"Vzz_1e21_V_per_m2": 10.4, "asymmetry": 0.96, "Vzz_axis": "along b", "isotope": "139La", "quadrupole_coupling_size_MHz": 51.9, "highest_NQR_line_MHz": 10.0}, "Sn": {"Vzz_1e21_V_per_m2": -5.97, "asymmetry": 0.47}, "S1": {"Vzz_1e21_V_per_m2": 14.8, "asymmetry": 0.11, "isotope": "33S", "quadrupole_coupling_size_MHz": 24.8, "highest_NQR_line_MHz": 12.4}, "S2": {"Vzz_1e21_V_per_m2": 11.5, "asymmetry": 0.14, "isotope": "33S", "quadrupole_coupling_size_MHz": 19.3, "highest_NQR_line_MHz": 9.69}, "S3": {"Vzz_1e21_V_per_m2": 11.7, "asymmetry": 0.06, "isotope": "33S", "quadrupole_coupling_size_MHz": 19.7, "highest_NQR_line_MHz": 9.86}}}, "ground_state": {"method": "r²SCAN+rVV10", "program": "dft", "energy_above_hull_meV_per_atom": 31, "magnetic_order": "none"}, "notes_on_the_results": {"notes": ["Where the asymmetry is near 1, Vzz's sign and axis say little."]}, "run_times": {"this_property": ["r²SCAN+rVV10 single point with electric field gradients (14 atoms, 96 k-points): 16 s on 16 vCPUs (Intel Xeon)."]}}